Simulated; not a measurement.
{"formula": "Co3Ir", "space_group": "Pmmm", "property": "optical response and colour of a metal", "method": {"name": "r²SCAN", "program": "dft", "known_error": "In our tests on 21 metals, its reflectance near 633 nm missed the measured one by 4 percentage points in the median, but by 19 to 28 in copper, TiN and AuAl₂, and in an earlier test by 38 in VN."}, "notes": ["The spectrum is that of independent particles, without local fields or spin–orbit coupling. The free electrons' damping isn't calculated, but taken as 0.1 eV. The transitions between bands are smeared by 0.1 eV, and their lifetimes, which would smooth peaks and dips, are left out.", "A reflectance is a flat surface's at normal incidence, and the colour is that of its mirror reflection in daylight. They and ε are means over polarisations. The film is free-standing and has that mean ε, and the sunlight is AM1.5G. The sphere is far smaller than the wavelength, and a value for a range is a mean over photon energy.", "These are the figures of the magnetic order that is given, and can change much with that order. The plasma energy and colour can be far off if the moments are false.", "The lowest plasmon is taken as the first energy at which ε₁ rises through zero with an ε₂ under 2, or under 5 if that zero is sharp. The strongest peak of energy loss can lie far higher. Over 8 eV ε₁ often grazes zero, so the plasmon can be many eV wide, and another zero could have counted. Its energy hasn't been tested against measurement.", "The remaining notes are on the crystal's structure and ground state.", "r²SCAN puts the magnetic metals Cr, Fe and Co too low in energy beside many of their compounds, so one that has been made can seem unstable, most of all where that element is among its competing phases.", "The magnetic orders were compared without spin–orbit coupling, which is strong on Ir, and can change which is lowest.", "r²SCAN can give a metal moments that are too large, or that the real one lacks, and can choose the wrong order."], "caution": "The crystal's structure or ground state is in some doubt; see the notes after the results.", "structure": {"cell": {"a": 2.632, "b": 3.532, "c": 5.17}, "sites": [["Co", "1a", 0, 0, 0], ["Co", "2t", 0.5, 0.5, 0.2372], ["Ir", "1c", 0, 0, 0.5]], "relaxed_in": "r²SCAN", "starting_structure": "a calculated one from the Alexandria database"}, "values": {"unscreened_plasma_energy_of_free_electrons_eV": 6.33, "least_unscreened_plasma_energy_over_polarisations_eV": 5.86, "polarisation_of_plasmon_and_onset": "along a", "lowest_plasmon_eV": 20.93, "interband_onset_eV": null, "reflectance_percent": {"450 nm": 59, "550 nm": 62, "633 nm": 64, "650 nm": 64}, "permittivity_at_633_nm": {"ε1": -8.3, "ε2": 26}, "interband_ε2": {"0.5 eV": 77, "0.75 eV": 57, "1 eV": 41, "1.25 eV": 34, "1.5 eV": 31, "2 eV": 25, "3 eV": 19, "5 eV": 6.0}, "plasmonic_quality_−ε1/ε2_at_633_nm": 0.32, "colour_CIELAB": {"L*": 83, "a*": 1, "b*": 3, "C*": 3}, "sunlight_absorbed_by_an_opaque_piece_percent": 31, "daylight_through_a_10_nm_film_percent": 18, "width_of_hyperbolic_range_eV": 0.0, "absorption_of_a_small_sphere_in_water_um2_per_um3": {"400 to 700 nm": 12, "700 to 1350 nm": 3.7}, "mean_interband_ε2_from_800_to_2500_nm": 46}, "ground_state": {"method": "r²SCAN", "program": "dft", "energy_above_hull_meV_per_atom": 45, "magnetic_order": "ferromagnetic"}, "notes_on_the_results": {"notes": ["The free electrons' plasma energy is 6.33 eV (6.8 along a, 6.3 along b and 5.9 along c). The plasmon is given for light polarised along a, where the crystal conducts best. That polarisation's ε₁ first rises through zero at 9.95 eV, but with an ε₂ of 2.7 that is too damped to count as a plasmon. With such a loss a zero counts only if its width is under a fifth of its energy, and this one's width is more than that energy. The lowest zero that is sharp, or has little loss, is the plasmon at 20.93 eV.", "For light polarised along a, the ε₂ of the transitions between bands is already over 1 at 0.3 eV, the lowest energy that is looked at, so no onset is given. A clear window, in which it stays under 1 just above the plasmon, is looked for only where the plasmon lies under 5 eV.", "At 633 nm, depending on the polarisation, it reflects 60% along a, 66% along b and 66% along c, a contrast of 6 points.", "The absorption of a small sphere of it in water has no strong, clear peak between 0.5 and 5 eV, but rises to 85 μm² per μm³ by 5 eV. The sphere's plasmon needs ε₁ near −3.5 and a small ε₂.", "The remaining notes are on the crystal's structure and ground state.", "Another structure of this formula, one built by analogy with a form of Mn₃Ir, in space group P6_3/mmc, lies 29 meV per atom below the crystal."]}, "run_times": {"this_property": ["r²SCAN single point with independent-particle optics (4 atoms, 4,500 k-points, 2,250-point k-mesh for the optics, 77 bands, k·p interpolation between the k-points, spin-polarised): 1.9 min on 16 vCPUs (Intel Xeon)."]}}